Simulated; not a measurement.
{"formula": "EuAgScS3", "space_group": "C2/m", "property": "Bader charges", "method": {"name": "r²SCAN, with Bader's analysis of the density", "program": "our DFT code", "known_error": "In our tests on over 100 crystals, our DFT code's and VASP's mean charges of an element differed by 0.01 e in the median, and by about 0.3 e at most, in perchlorates, where our DFT code's match a calculation with all the electrons."}, "notes": ["Sites are numbered by element in the order of the structure's list, and are given only where an element's atoms differ by 0.05 e or more.", "A Bader charge is not an oxidation state: in a salt it's usually smaller, and in an alloy it also counts how the atoms share the space.", "Our own script averages the atoms' charges, and gives any maximum of the density on a bond between two like atoms of a non-metal or metalloid to those atoms.", "Electrons between the atoms, as in an electride, count as an atom's unless the density has a maximum there.", "The remaining notes are on the crystal's structure and ground state.", "r²SCAN can make the volume of a compound of divalent Eu 5% too small.", "r²SCAN can choose the wrong magnetic order in a metal."], "caution": "The crystal's structure or ground state is in some doubt; see the notes after the results.", "values": {"mean_charges_e": {"Ag": 0.36, "Eu": 1.54, "Sc": 1.87, "S": -1.26}, "charges_of_unlike_sites_e": {"S1": -1.18, "S2": -1.07, "S3": -1.34, "S4": -1.3}, "mean_basin_volumes_Å3": {"Ag": 19.1, "Eu": 19.5, "Sc": 10.5, "S": 25.9}}, "structure": {"cell": {"a": 16.751, "b": 3.811, "c": 8.156, "beta": 103.13}, "sites": [["Ag", "4i", 0.024, 0, 0.7134], ["Eu", "4i", 0.3649, 0, 0.9263], ["Sc", "4i", 0.3329, 0, 0.4134], ["S", "2a", 0, 0, 0], ["S", "2d", 0, 0.5, 0.5], ["S", "4i", 0.1741, 0, 0.3683], ["S", "4i", 0.1832, 0, 0.8145]], "relaxed_in": "r²SCAN", "starting_structure": "a calculated one from the Open Quantum Materials Database"}, "ground_state": {"method": "r²SCAN", "program": "our DFT code", "energy_above_hull_meV_per_atom": 51, "magnetic_order": "antiferromagnetic", "kind_of_order_is_decided_in_this_method": false}, "notes_on_the_results": {"notes": ["The remaining notes are on the crystal's structure and ground state.", "The magnetic order is undecided, since the lowest states are too close to rank with confidence.", "r²SCAN puts europium's filled 4f states too high, which often closes a gap. In that functional the crystal's electrons nearly fill whole bands, so the real one may well be a semiconductor."]}, "run_times": {"this_property": ["Our DFT code, r²SCAN single point with Bader charges (24 atoms, 196 k-points, spin-polarised): 2.0 min on 16 vCPUs (Intel Xeon)."]}}